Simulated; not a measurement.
{"formula": "Hg2TeO3", "space_group": "Pma2", "property": "Pockels effect", "method": {"name": "r²SCAN perturbation theory for χ⁽²⁾, the Raman tensors and the Born charges, and r²SCAN+rVV10 finite displacements for the vibrations at Γ, in a clamped cell at 0 K and at low optical frequency", "program": "The DFT code, with our own scripts for combining those by Veithen, Gonze and Ghosez's formula", "known_error": "In our tests of χ⁽²⁾, from which the electrons' part follows, on 17 crystals with gaps over 1.5 eV in r²SCAN, a main entry was typically 15% from the one measured with infrared light and at worst 3 times it, in NaNO₂, and small entries were far rougher."}, "notes": ["The electrons' response keeps r²SCAN's own gap, which is about 2.4 eV on its k-mesh, though a mesh can miss the band edges. The electrons' part of r doesn't rest on the vibrations, and is given for its own best directions.", "The tests that give the known error had no compound of Hg.", "The values leave out spin–orbit coupling.", "The remaining notes are on the crystal's structure and ground state.", "The gap in r²SCAN+rVV10 is typically 20 to 30% too narrow, by our tests."], "values": {"largest_r_pm_per_V": null, "largest_n3r_pm_per_V": null, "largest_n3r_over_the_permittivity_along_the_field_pm_per_V": null, "largest_electrons_part_pm_per_V": 2.05, "refractive_indices_for_light_polarised": {"along a": 2.234, "along b": 2.226, "along c": 2.237}}, "structure": {"cell": {"a": 11.258, "b": 5.841, "c": 3.546}, "sites": [["Hg", "4d", 0.0605, 0.1849, 0], ["Te", "2c", 0.25, 0.5612, 0.4166], ["O", "2c", 0.25, 0.2491, 0.5208], ["O", "4d", 0.1244, 0.5339, 0.053]], "relaxed_in": "r²SCAN+rVV10", "starting_structure": "a calculated one from the Materials Project"}, "ground_state": {"method": "r²SCAN+rVV10", "program": "dft", "energy_above_hull_meV_per_atom": 46, "magnetic_order": "none"}, "notes_on_the_results": {"notes": ["No r is given. A vibration at Γ is imaginary, at 25i cm⁻¹, so in r²SCAN+rVV10 the crystal would distort, unless zero-point motion or heat holds it. The ions' response is given only at a minimum. That vibration's kinetic energy is 59% Te, 29% O and 12% Hg. Moving the atoms along the vibration at 25i cm⁻¹ would lower the space group to Pm.", "The remaining notes are on the crystal's structure and ground state.", "The crystal lies 46 meV per atom above another structure of this formula, one built by analogy with a form of Hg₂SeO₃, in space group Ibam."]}, "run_times": {"this_property": ["r²SCAN DFPT Raman tensors and χ⁽²⁾ with their ground state (12 atoms, 56 k-points, 308-point k-mesh for the density and further k-points of its own for the field's response): 2.3 min on 16 vCPUs (AMD EPYC).", "r²SCAN+rVV10 finite-difference Γ-point phonons with their ground state (12 atoms, 64 k-points): 71 s on 16 vCPUs (AMD EPYC).", "r²SCAN DFPT permittivity and Born charges with their ground state (12 atoms, 64 k-points, further k-points of its own for the field's response): 26 s on 16 vCPUs (AMD EPYC).", "Together these used 63 vCPU-minutes."]}}